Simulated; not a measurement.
{"formula": "Cs3KCo2Br8", "space_group": "P-3m1", "property": "magnetic ground state among collinear orders", "method": {"name": "r²SCAN+U+rVV10 (U = 2.3 eV on Co)", "program": "dft", "known_error": "On oxides and halides with a U in our tests, it told rightly whether a magnet has a net moment or is an antiferromagnet in 158 of 184, missed measured ordered moments by 0.3 μB on average, and gave an order to 10 of 11 that really have none. Its competing phases and elements may have used any of our builds. Put on one zero, their energies agreed within 0.13 meV per atom in nine of ten, but about one magnetic run in fifty ended in another state."}, "notes": ["The moments are spins alone, and a site's is that within a sphere whose radius is about 0.4 of its atom's shortest bond.", "A label such as Br1 counts that element's sites, in the structure's order.", "In our tests on five chlorides and bromides, the gap in r²SCAN with a U was up to 1.5 eV too narrow."], "caution": "Some of these results are doubtful; see the notes after them.", "values": {"magnetic_order": "antiferromagnetic", "kind_of_order_is_decided_in_this_method": true, "net_moment_μB_per_formula_unit": 0.0, "site_moments_μB": {"Co": [2.59, -2.59], "Br1": [0.04, -0.04], "Br2": [0.04, -0.04]}, "list_of_orders": [{"order": "the ground state's order (spins opposed in 1/3 of the Co–Co pairs at 6.02 Å and 1/3 at 7.55 Å)", "energy_meV_per_magnetic_atom": -0.9}, {"order": "spins opposed in 2/3 of the Co–Co pairs at 6.02 Å and 1/3 at 7.55 Å", "energy_meV_per_magnetic_atom": -0.8}, {"order": "spins opposed in 2/3 of the Co–Co pairs at 6.02 Å and 2/3 at 7.55 Å", "energy_meV_per_magnetic_atom": -0.8}, {"order": "spins opposed in 1/3 of the Co–Co pairs at 6.02 Å and 2/3 at 7.55 Å", "energy_meV_per_magnetic_atom": -0.8}, {"order": "spins opposed in all of the Co–Co pairs at 6.02 Å and all at 7.55 Å", "energy_meV_per_magnetic_atom": -0.3}, {"order": "parallel spins", "energy_meV_per_magnetic_atom": 0}]}, "structure": {"cell": {"a": 7.79, "c": 10.057}, "sites": [["Cs", "1a", 0, 0, 0], ["Cs", "2d", "1/3", "2/3", 0.378], ["K", "1b", 0, 0, 0.5], ["Co", "2d", "1/3", "2/3", 0.8013], ["Br", "2d", "1/3", "2/3", 0.0361], ["Br", "6i", 0.1703, 0.8297, 0.7021]], "relaxed_in": "r²SCAN+U+rVV10 (U = 2.3 eV on Co)", "starting_structure": "a calculated one from the Alexandria database"}, "ground_state": {"method": "r²SCAN+U+rVV10", "program": "dft", "energy_above_hull_meV_per_atom": 44}, "notes_on_the_results": {"notes": ["By their coarse meshes of k-points, the list's energies can be several meV off.", "The lowest orders that were compared lie within 1 meV per magnetic atom of each other, so in this method the crystal would order only below about 10 K, if at all, unless other pairs of spins couple more strongly.", "Spins are opposed in 1/3 of the Co–Co pairs at 6.02 Å and in 1/3 at 7.55 Å. The spins form (100) layers 2.2 to 4.5 Å apart, two up and two down. With its spins parallel, the net moment is 6.00 μB per formula unit, which counts the spin outside the spheres too.", "This is the lowest state found from nine collinear starts. The list's distances and energies, per Co, are from rougher runs with fewer k-points, on the structure relaxed from parallel spins. With the full k-points, and relaxed only where that promised a gain, this state lies 0.9 meV per Co below parallel spins. Relaxing this order promised next to no gain, so its structure is the one to which the parallel start relaxed. The list leaves out further states, from −0.3 up.", "The electrons with a U may settle in several states, and this is the lowest that a search found in this cell."]}}